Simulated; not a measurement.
{"stack_from_the_bottom_up": "Cu(111) | 7 atomic planes of Mo(110) | Cu(111)", "subject": "The electrical resistance and the adhesion of a thin crystalline layer between two conductors, as at the floor of a via in a chip's wiring.", "series": ["Conductors on both sides of 7 atomic planes of Mo(110) (what changes is the conductor, and with it the match of the lattices)", "Films of Mo(110) between two crystals of Cu(111) (what changes is the film's thickness)"], "method": {"structure": "Plane-wave PAW r²SCAN in our DFT code, at 0 K, with a smooth cutoff centred on 450 eV and no spin–orbit coupling. The slab has 156 atoms and 56 Å², with vacuum beyond it and a dipole correction. Its crystals share one plane lattice, at which each bulk was relaxed along the normal. Each lead's outer planes keep that bulk's spacing, and the upper ones move as one block. The rest was relaxed with 14 k-points in the plane and 0.2 eV of Gaussian smearing, without spin.", "search": "The learned potentials PET-MAD-XS and PET-MAD proposed forms, in 360 relaxations and short anneals. Those varied each crystal's translation and twin, and the number of each lead's atoms at its face (by whole formula units), which come from or go to its bulk. 2 of 2 independent searches ended within 0.01 J/m² of PET-MAD's lowest. r²SCAN relaxed 5 forms, and the lowest that kept both leads' crystals whole is given. The faces, their terminations and orientation, and the repeat were chosen, and not searched. The interfaces were kept sharp, so mixing and reaction weren't tried.", "resistance": "Landauer transmission at zero bias between two semi-infinite perfect crystals, from plane-wave PAW DFT in our DFT code, in r²SCAN, PBEsol and LAK (the meta-GGA of Lebeda, Aschebrock and Kümmel), all on one structure. The junction's potential comes from a slab of 256 atoms, with about 15 Å or more of each crystal, k-points that span 38 Å or more, a Gaussian smearing of 0.1 eV and no search for lower electronic states. Each crystal's potential comes from a bulk run of its own. The plane waves fade out smoothly around 450 eV in r²SCAN, 360 eV in PBEsol and 570 eV in LAK. The conductance per area, G, is averaged over the electrons' energies at 300 K, with the atoms at rest, and is summed over 90 inequivalent k-points in r²SCAN, on a fixed mesh of 22×8. With G₁ and G₂ the perfect crystals' ballistic conductances, the specific resistance is 1/G − (1/G₁ + 1/G₂)/2, a formula that takes the arriving electrons' directions to be randomised. 1 fΩ m² is 10⁻¹⁵ Ω m².", "adhesion": "The work of adhesion parts two materials. A bare lead is left with a perfect, pure face, for which any atoms come from or go to its bulk, and a film stays on its other side. The stack has the same layers from both ends, so only its upper side was parted. Each half keeps the stack's plane lattice, and was shaken and relaxed by r²SCAN, with no search for reconstructions. The energies are single points with 32 k-points and 0.15 eV of smearing, extrapolated to none, each with a search for lower electronic states, which tries other magnetic orders in r²SCAN only. PBEsol and RPBE use r²SCAN's structures, scaled evenly to their own mean volume of the two leads."}, "checks_and_errors": {"resistance": "This method missed its lab check. On sharp joins of 27 pairs of elemental metals, the main method differed from the resistances measured in cold, mostly sputtered multilayers by a factor of 1.8 on average, with 16 too high, and several off by over threefold. A magnet counted by a quarter of the sum of its two spins' resistances. Without the 4 pairs that mix most in those samples the mean factor was 1.6. Where two pairs' measurements differ by over 75%, it ordered them rightly 83% of the time. Through a layer of h-BN it was many orders of magnitude under the one measurement, whose transferred sheet may not have been in clean contact. We found no usable measurement for a conducting liner, a residue or a compound's join. As a second code, SIESTA with TBtrans repeated 88 of our smaller junctions in PBEsol, on the same structures and by the same formula. Of those, 53 had a liner or residue, and 81 were drawn at random. It gave no result on 2 more. It hadn't finished 2 more. Our DFT code's whole resistance differed from SIESTA's by a median 1.9%, and by at most 17%.", "adhesion": "Works of adhesion missed our lab check, on 12 similar pairs, nearly all with Cu. Clean cells at 0 K differed from the measurements, most of which were made hot, by 99% of their size on average (10 too high).", "our_tests_of_these_stacks": "In 12 stacks, longer leads with refined k-points moved the resistance by under 4%, but by 9% through graphene. In eight, denser k-points moved the work by under 1%. Relaxing 4 Å more of each lead moved the work by up to 3%, and the resistance by up to 4% in six joins and by 5, 9 and 21% through three crystalline films. In 11 such stacks drawn at random, a search of twice the effort from another seed found a form over 0.01 J/m² lower once, by 0.08 J/m². The match matters more: Mo(001) | TiN(001) | Mo(001) had about three times the resistance and twice the adhesion with Mo[100] along TiN[110], atom for atom, as with their cube axes aligned, at 8:9 cells.", "limits": "The film has no vacancies or grain boundaries, and its atoms are at rest, so it lacks a real film's own resistivity, and its resistance needn't rise with its thickness. A real liner is often amorphous, off its formula or oxidised. A small repeat has no widely spaced misfit dislocations, and fixes the crystals' orientation and strain."}, "layers_in_r²SCAN": {"lower Cu": {"crystal": "fcc", "surface_cells": 10, "principal_strains_in_the_plane_percent": [0.6, -0.1], "strain_along_the_normal_percent": -0.2}, "Mo": {"crystal": "bcc", "surface_cells": 8, "principal_strains_in_the_plane_percent": [0.2, -1.1], "height_from_its_lowest_atom_to_its_highest_A": 13.4, "mean_and_largest_distance_of_an_atom_from_its_crystal's_site_A": [0.02, 0.07], "least_angle_between_its_closest_rows_and_those_of_the_crystal_below_deg": 6}, "upper Cu": {"crystal": "fcc", "surface_cells": 10, "principal_strains_in_the_plane_percent": [0.6, -0.1], "strain_along_the_normal_percent": -0.2, "least_angle_between_its_closest_rows_and_those_of_the_crystal_below_deg": 6, "orientation": "the lower lead's"}, "atoms_added_to_the_lower_and_the_upper_lead's_perfect_face": [0, 0]}, "resistance": {"by_method": {"r²SCAN": {"specific_resistance_fOhm_m2": 2.03, "conductance_per_fOhm_m2": 0.3409, "perfect_crystal's_ballistic_conductance_per_fOhm_m2": 1.11, "percent_of_channels_reflected": 69.3, "change_in_the_resistance_on_every_other_k_point_percent": 4.3}, "PBEsol": {"specific_resistance_fOhm_m2": 1.96, "conductance_per_fOhm_m2": 0.3496, "perfect_crystal's_ballistic_conductance_per_fOhm_m2": 1.11, "percent_of_channels_reflected": 68.6, "program's_estimate_of_the_k_sum's_error_in_the_conductance_percent": 0.8}, "LAK": {"specific_resistance_fOhm_m2": 2.18, "conductance_per_fOhm_m2": 0.3253, "perfect_crystal's_ballistic_conductance_per_fOhm_m2": 1.11, "percent_of_channels_reflected": 70.8, "program's_estimate_of_the_k_sum's_error_in_the_conductance_percent": 0.8}}, "range_across_methods_as_percent_of_their_mean": 10.4, "what_it_adds_to_a_via_of_10_by_10_nm_in_r²SCAN_ohm": 20.3}, "adhesion": {"Mo | upper Cu": {"work_of_adhesion_J_m2": {"r²SCAN": 3.59, "PBEsol": 3.83, "RPBE": 2.84}, "work_functions_of_the_parted_faces_in_r²SCAN_eV": {"lower half": 4.59, "upper half": 4.84}}}, "other_low_forms": [{"r²SCAN_energy_over_the_given_form_J_m2": 0.039, "r²SCAN_specific_resistance_fOhm_m2": 2.02}], "bonds_and_charges_in_r²SCAN": {"lower Cu | Mo": {"spacing_of_the_two_first_layers_A": 2.26, "their_ranges_of_heights_A": [0.1, 0.03], "pairs_of_the_two_materials": {"Cu-Mo": {"shortest_A": 2.63, "within_3.32_A": {"per_nm2": 50.3, "mean_A": 2.79}}}, "atoms_at_the_interface": {"lower Cu": {"Cu": {"atoms": 10, "mean_bader_charge_e": -0.12}}, "Mo": {"Mo": {"atoms": 8, "mean_bader_charge_e": 0.14}}}}, "Mo | upper Cu": {"spacing_of_the_two_first_layers_A": 2.26, "their_ranges_of_heights_A": [0.03, 0.1], "pairs_of_the_two_materials": {"Mo-Cu": {"shortest_A": 2.63, "within_3.32_A": {"per_nm2": 50.3, "mean_A": 2.79}}}, "atoms_at_the_interface": {"Mo": {"Mo": {"atoms": 8, "mean_bader_charge_e": 0.13}}, "upper Cu": {"Cu": {"atoms": 10, "mean_bader_charge_e": -0.12}}}}, "the leads' deeper relaxed planes": {"lower Cu": {"Cu": {"atoms": 20, "mean_bader_charge_e": 0.0}}, "upper Cu": {"Cu": {"atoms": 20, "mean_bader_charge_e": 0.0}}}, "net_bader_charge_e_per_nm2": {"lower Cu": -2.2, "Mo": 4.5, "upper Cu": -2.2}}, "structure": {"about": "The relaxed slab. Its first 20 atoms and its next 20 are perfect crystal, which the lower and the upper lead continue.", "cell_A": [[4.4048, 0.0, 0.0], [0.0, 12.6289, 0.0], [0.0, 0.0, 48.0]], "atoms_A": [["Cu", 2.969, 5.052, 8.561], ["Cu", 0.767, 6.314, 8.561], ["Cu", 2.969, 7.577, 8.561], ["Cu", 0.767, 8.84, 8.561], ["Cu", 2.969, 10.103, 8.561], ["Cu", 0.767, 11.366, 8.561], ["Cu", 2.969, 0.0, 8.561], ["Cu", 0.767, 1.263, 8.561], ["Cu", 2.969, 2.526, 8.561], ["Cu", 0.767, 3.789, 8.561], ["Cu", 3.712, 6.314, 6.5], ["Cu", 1.509, 7.577, 6.5], ["Cu", 3.712, 8.84, 6.5], ["Cu", 1.509, 10.103, 6.5], ["Cu", 3.712, 11.366, 6.5], ["Cu", 1.509, 0.0, 6.5], ["Cu", 3.712, 1.263, 6.5], ["Cu", 1.509, 2.526, 6.5], ["Cu", 3.712, 3.789, 6.5], ["Cu", 1.509, 5.052, 6.5], ["Cu", 3.031, 8.517, 38.856], ["Cu", 0.829, 9.779, 38.856], ["Cu", 3.031, 11.042, 38.856], ["Cu", 0.829, 12.305, 38.856], ["Cu", 3.031, 0.939, 38.856], ["Cu", 0.829, 2.202, 38.856], ["Cu", 3.031, 3.465, 38.856], ["Cu", 0.829, 4.728, 38.856], ["Cu", 3.031, 5.991, 38.856], ["Cu", 0.829, 7.254, 38.856], ["Cu", 2.289, 7.254, 40.917], ["Cu", 0.086, 8.517, 40.917], ["Cu", 2.289, 9.779, 40.917], ["Cu", 0.086, 11.042, 40.917], ["Cu", 2.289, 12.305, 40.917], ["Cu", 0.086, 0.939, 40.917], ["Cu", 2.289, 2.202, 40.917], ["Cu", 0.086, 3.465, 40.917], ["Cu", 2.289, 4.728, 40.917], ["Cu", 0.086, 5.991, 40.917], ["Cu", 0.774, 1.276, 14.71], ["Cu", 3.135, 2.526, 14.739], ["Cu", 1.045, 3.784, 14.797], ["Cu", 3.262, 5.057, 14.806], ["Cu", 0.969, 6.32, 14.756], ["Cu", 3.02, 7.57, 14.71], ["Cu", 0.667, 8.822, 14.734], ["Cu", 2.772, 10.089, 14.79], ["Cu", 0.556, 11.377, 14.799], ["Cu", 2.835, 0.022, 14.751], ["Cu", 1.548, 2.518, 12.676], ["Cu", 3.785, 3.789, 12.694], ["Cu", 1.585, 5.054, 12.696], ["Cu", 3.761, 6.323, 12.68], ["Cu", 1.507, 7.598, 12.663], ["Cu", 3.661, 8.863, 12.663], ["Cu", 1.432, 10.116, 12.685], ["Cu", 3.632, 11.362, 12.689], ["Cu", 1.451, 12.612, 12.668], ["Cu", 3.697, 1.244, 12.661], ["Cu", 2.256, 3.788, 10.626], ["Cu", 0.055, 5.052, 10.626], ["Cu", 2.248, 6.317, 10.622], ["Cu", 0.031, 7.584, 10.612], ["Cu", 2.222, 8.849, 10.607], ["Cu", 0.017, 10.109, 10.61], ["Cu", 2.219, 11.363, 10.612], ["Cu", 0.019, -0.008, 10.608], ["Cu", 2.231, 1.256, 10.61], ["Cu", 0.043, 2.522, 10.62], ["Mo", 1.973, 11.479, 17.028], ["Mo", 4.151, 0.428, 17.01], ["Mo", 1.908, 2.008, 17.008], ["Mo", 4.081, 3.59, 17.029], ["Mo", 1.874, 5.169, 17.033], ["Mo", 4.099, 6.749, 17.014], ["Mo", 1.937, 8.327, 17.006], ["Mo", 4.17, 9.904, 17.024], ["Mo", 1.946, 9.901, 19.23], ["Mo", 4.151, 11.481, 19.231], ["Mo", 1.937, 0.431, 19.227], ["Mo", 4.122, 2.008, 19.226], ["Mo", 1.905, 3.586, 19.231], ["Mo", 4.105, 5.167, 19.232], ["Mo", 1.913, 6.747, 19.228], ["Mo", 4.133, 8.323, 19.226], ["Mo", 1.929, 8.323, 21.468], ["Mo", 4.137, 9.902, 21.469], ["Mo", 1.937, 11.481, 21.468], ["Mo", 4.135, 0.43, 21.467], ["Mo", 1.927, 2.008, 21.467], ["Mo", 4.123, 3.587, 21.468], ["Mo", 1.919, 5.166, 21.469], ["Mo", 4.125, 6.745, 21.468], ["Mo", 1.927, 6.744, 23.709], ["Mo", 4.13, 8.322, 23.709], ["Mo", 1.929, 9.901, 23.709], ["Mo", 4.134, 11.48, 23.708], ["Mo", 1.933, 0.429, 23.708], ["Mo", 4.135, 2.007, 23.708], ["Mo", 1.93, 3.587, 23.708], ["Mo", 4.131, 5.166, 23.708], ["Mo", 1.935, 5.166, 25.948], ["Mo", 4.13, 6.744, 25.95], ["Mo", 1.923, 8.322, 25.949], ["Mo", 4.125, 9.901, 25.949], ["Mo", 1.928, 11.479, 25.949], ["Mo", 4.137, 0.429, 25.949], ["Mo", 1.939, 2.007, 25.947], ["Mo", 4.142, 3.587, 25.947], ["Mo", 1.955, 3.587, 28.183], ["Mo", 4.146, 5.167, 28.188], ["Mo", 1.926, 6.744, 28.191], ["Mo", 4.114, 8.321, 28.188], ["Mo", 1.91, 9.901, 28.187], ["Mo", 4.124, 11.48, 28.191], ["Mo", 1.939, 0.428, 28.19], ["Mo", 4.156, 2.006, 28.184], ["Mo", 1.978, 2.008, 30.385], ["Mo", 4.183, 3.586, 30.381], ["Mo", 1.958, 5.166, 30.401], ["Mo", 4.12, 6.747, 30.411], ["Mo", 1.887, 8.326, 30.394], ["Mo", 4.086, 9.902, 30.391], ["Mo", 1.908, 11.479, 30.408], ["Mo", 4.151, 0.428, 30.407], ["Cu", 0.855, 12.316, 32.708], ["Cu", 2.902, 0.937, 32.674], ["Cu", 0.589, 2.198, 32.614], ["Cu", 2.776, 3.475, 32.605], ["Cu", 0.663, 4.742, 32.656], ["Cu", 3.016, 5.993, 32.705], ["Cu", 0.965, 7.244, 32.685], ["Cu", 3.265, 8.508, 32.631], ["Cu", 1.074, 9.792, 32.623], ["Cu", 3.198, 11.063, 32.671], ["Cu", 0.167, 11.025, 34.753], ["Cu", 2.326, 12.287, 34.757], ["Cu", 0.07, 0.932, 34.739], ["Cu", 2.237, 2.203, 34.718], ["Cu", 0.03, 3.469, 34.714], ["Cu", 2.259, 4.738, 34.732], ["Cu", 0.108, 6.013, 34.753], ["Cu", 2.359, 7.278, 34.757], ["Cu", 0.184, 8.529, 34.737], ["Cu", 2.39, 9.775, 34.732], ["Cu", 3.792, 9.779, 36.808], ["Cu", 1.587, 11.037, 36.811], ["Cu", 3.78, 12.301, 36.808], ["Cu", 1.564, 0.939, 36.796], ["Cu", 3.754, 2.204, 36.789], ["Cu", 1.55, 3.468, 36.788], ["Cu", 3.762, 4.733, 36.793], ["Cu", 1.574, 5.999, 36.804], ["Cu", 3.787, 7.264, 36.811], ["Cu", 1.589, 8.524, 36.808]]}, "run_times": ["r²SCAN relaxation of a bulk crystal, in our DFT code, 2 runs (1 atoms): 4 to 5 s each on 8 vCPUs (AMD EPYC).", "r²SCAN relaxation of the bulk crystals on their common plane lattice, in our DFT code (1 atoms): 57 s on 16 vCPUs (AMD EPYC 9755).", "search for the stack's forms with the learned potentials PET-MAD-XS and PET-MAD, 2 runs (156 atoms): 480 to 595 s each on 16 vCPUs (AMD EPYC, Intel Xeon).", "r²SCAN relaxation of the stack, in our DFT code, 5 runs (154 to 156 atoms): 23 to 74 s each on one H100.", "r²SCAN single point of a strained bulk crystal, in our DFT code (1 atoms): 48 s on 16 vCPUs (Intel Xeon 6975P-C).", "r²SCAN single point, in our DFT code, 3 runs (106 to 156 atoms): 71 to 100 s each on one H100.", "r²SCAN relaxation of one of the parted halves, in our DFT code, 2 runs (50 to 106 atoms): 78 to 221 s each on 16 vCPUs (AMD EPYC 9R45, Intel Xeon 6975P-C).", "r²SCAN single point, in our DFT code, in which at least one calculation stopped for want of memory: 1,458 s on 16 vCPUs (Intel Xeon).", "PBEsol relaxation of a bulk crystal, in our DFT code (1 atoms): 5 s on 8 vCPUs (AMD EPYC).", "PBEsol single point, in our DFT code, in which at least one calculation stopped for want of memory: 321 s on 16 vCPUs (Intel Xeon 6975P-C).", "PBEsol single point, in our DFT code, 2 runs (106 to 156 atoms): 34 to 47 s each on one H100.", "RPBE relaxation of a bulk crystal, in our DFT code (1 atoms): 5 s on 8 vCPUs (AMD EPYC).", "RPBE single point, in our DFT code, in which at least one calculation stopped for want of memory: 422 s on 16 vCPUs (Intel Xeon 6975P-C).", "RPBE single point, in our DFT code, 2 runs (106 to 156 atoms): 52 to 53 s each on one H100.", "r²SCAN single point, in our DFT code (50 atoms): 840 s on 16 vCPUs (Intel Xeon 6975P-C).", "PBEsol single point, in our DFT code (50 atoms): 757 s on 16 vCPUs (Intel Xeon).", "RPBE single point, in our DFT code (50 atoms): 444 s on 16 vCPUs (Intel Xeon 6975P-C).", "r²SCAN transmission in our DFT code, 2 runs (256 atoms): 121 to 128 s each on one H100.", "PBEsol transmission in our DFT code, 2 runs (256 atoms): 104 to 402 s each on one H100.", "LAK transmission in our DFT code, 2 runs (256 atoms): 176 to 693 s each on one H100."]}